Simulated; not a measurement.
{"formula": "Y2MgSe4", "space_group": "Fd-3m", "property": "point defect", "of": {"defect": "Ca on Y's site"}, "method": {"name": "r²SCAN+rVV10 supercell at one k-point, searched from several starting structures in PBEsol, corrected for its size, and set against HSE06's band edges", "program": "VASP 6.6.1, with our DFT code for the band edges and the permittivity, and pydefect 0.10.1 for the correction", "known_error": "Twenty-four acceptors' levels were 0.26 eV from measured ones on average, and mostly too deep, and localised holes were up to 0.8 eV too deep; formation energies were 0.5 eV off for Schottky and Frenkel pairs, nearly all in halides, and a like calculation of neutral oxygen vacancies was 0.8 eV off."}, "notes": ["Charges from +1 to −1 were calculated, in a supercell of 56 atoms whose images lie 11.6 Å apart. There, at one mean-value k-point, away from Γ, VASP relaxed seven defect structures with PBEsol, and then, with r²SCAN+rVV10, the best at each charge that the defect held. A relaxation stops, often at its first step in the second functional, once it is predicted to gain under 4 meV more in the first or 8 meV in the second, and that gain is counted. One that runs out of steps may have up to 50 meV left. The size correction (after Kumagai and Oba) uses a static permittivity of 12.1.", "Only the nearest neighbours are listed, so longer bonds may be left out.", "The remaining notes are on the crystal's structure and ground state.", "The gap in r²SCAN+rVV10 is typically 20 to 30% too narrow, by our tests."], "caution": "Some of these results are doubtful; see the notes after them.", "values": {"host_band_gap_eV": 2.17, "stable_charges": [0, -1], "further_charges_may_be_stable": true, "transition_levels": [{"charges": "0/-1", "above_valence_band_eV": 0.31, "below_conduction_band_eV": 1.86}], "formation_energy_with_fermi_level_at_valence_band_top_eV": {"0": 1.51, "-1": 1.82}, "formation_energy_with_fermi_level_in_mid_gap_eV": 0.74, "growth_for_these_energies": {"favours_the_defect": "most", "chemical_potentials_from_elements_at_0_K_eV": {"Ca": -4.46, "Y": -5.13}, "in_equilibrium_with": ["the phases into which the crystal would decompose, in its place", "solid Y₂Se₃ from the Materials Project", "solid Y₈Se₁₅ (structure by analogy)", "solid CaY₂Se₄ (structure by analogy)"]}, "unpaired_electrons": {"0": 1, "-1": 0}}, "structure": {"origin_choice": 2, "cell": {"a": 11.588}, "sites": [["Y", "16c", 0, 0, 0], ["Mg", "8b", 0.375, 0.375, 0.375], ["Se", "32e", 0.2459, 0.2459, 0.2459]], "relaxed_in": "r²SCAN+rVV10", "starting_structure": "a calculated one from the Materials Project"}, "ground_state": {"method": "r²SCAN+rVV10", "program": "our DFT code", "energy_above_hull_meV_per_atom": 7, "magnetic_order": "none"}, "notes_on_the_results": {"notes": ["Aligned by the mean electrostatic potential, HSE06's valence-band top lies 0.29 eV below r²SCAN+rVV10's, and its conduction-band bottom 0.11 eV above r²SCAN+rVV10's, whose gap is 1.77 eV with the supercell's settings. Unless it is said below, a deep level stays put while those edges move, so its depth changes by that edge's shift.", "At the level (0/−1) the hole is localised on a single Se (one with 1 Ca, 1 Mg and 2 Y neighbours), though it is at the point of spreading. Its energy is taken from the orbital that it empties, in the distorted cell with that orbital filled, since r²SCAN would spread it out, and moves with the valence-band top from r²SCAN to HSE06. In our tests holes that spread this far over their neighbours came out 0.2 to 0.3 eV too deep in a cell of the usual size. So this acceptor may really be shallow. It isn't known whether the defect can turn positive, since no starting structure put a second hole into the first one's distortion.", "At a charge of −1, it has 6 Se at 2.92 Å, where Y had 6 Se at 2.85 Å. At a charge of 0 the defect has the localised hole. 42% of its orbital is on one Se, with 15% on another Se nearby. The first Se's bond to Mg, of 2.55 Å, lengthens by 0.07 Å, its 2 bonds to Y, of 2.82 Å, lengthen by 0.10 Å, and its bond to Ca, of 2.92 Å, lengthens by 0.23 Å.", "These energies put the crystal 7 meV per atom above its competing phases of other formulas, which is within the functional's error, so it is taken as level with them, which narrows the chemical potentials' range or fixes them.", "The following capture's numbers are only for information, and aren't settled, since the carrier is loosely trapped, and in GaN such a one's emission came out 0.8 eV too low. At a charge of 0 the defect can capture an electron from the conduction-band bottom, which frees 1.86 eV. The atoms then move, by 3.5 amu^½ Å in mass-weighted distance, and give 0.46 eV to phonons, so the emission peaks at 1.39 eV. Of that relaxation, 0.15 eV is the correction for the cell's size, mostly for the ions' polarisation beyond it. The motion and its forces are only those within the cell. By the forces that set off that motion, the phonons' mean energy is 22 meV, and so the Huang–Rhys factor is 21. That makes the band 0.24 eV wide at half its height in the cold, and 0.38 eV at 300 K. The two states' parabolas cross 1.0 eV up, which is the classical barrier to capture without light. Any error in HSE06's gap passes into these energies.", "With the Fermi level less than 0.35 eV below the conduction-band bottom its energy is below zero, so it would form until it had pushed the Fermi level back."]}, "run_times": {"this_property": ["Our DFT code, r²SCAN single point, 2 runs (14 atoms): 11 s (3×3×3 k-mesh) and 12 s (5×5×5 k-mesh) on 4 vCPUs (AMD EPYC).", "Our DFT code, r²SCAN single point with band energies, 3 runs (14 atoms): from 8 s (3×3×3 k-mesh, bands at 2 k-points) to 14 s (3×3×3 k-mesh, bands at 22 k-points) on 4 vCPUs (AMD EPYC), summing to 35 s.", "Our DFT code, HSE06 single point (14 atoms, 3×3×3 k-mesh): 29 s on 16 vCPUs (AMD EPYC).", "Our DFT code, r²SCAN DFPT Γ-point phonons, permittivity and Born charges with their ground state (14 atoms, 4×4×4 k-mesh, further k-points of its own for the field's response): 64 s on 16 vCPUs (AMD EPYC).", "pydefect, finite-size charge corrections, 10 runs: 2 to 3 s each on 4 vCPUs (AMD EPYC), summing to 22 s.", "Its runs, timed or not, include those on the perfect crystal, and any on an element, but not those behind its hull of competing phases."]}}